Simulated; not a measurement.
{"formula": "Ba6As2PN", "space_group": "P2_1/c", "property": "surface energy and band edges", "of": {"face": "(1 0 -1)", "termination": "Ba, with Ba at 0.26 Å and Ba at 0.69 Å beneath it as cut"}, "method": {"name": "r²SCAN+rVV10 on a slab", "program": "dft"}, "notes": ["The cut breaks 6.6 Ba–As (3.30 to 3.62 Å), 2.2 Ba–N (2.75 Å) and 2.2 Ba–P (3.11 Å) bonds per nm², for the two new faces together.", "The slab is bare and stoichiometric. A learned potential (PET-OMat) chose its cut and starting positions, from which r²SCAN+rVV10 relaxed it, with its middle held."], "caution": "Some of these results are doubtful; see the notes after them.", "values": {"surface_energy_J_per_m2": null, "ionisation_energy_eV": null, "electron_affinity_eV": null}, "structure": {"cell": {"a": 7.675, "b": 8.227, "c": 13.433, "beta": 124.48}, "sites": [["Ba", "4e", 0.1498, 0.0526, 0.2667], ["Ba", "4e", 0.2643, 0.6768, 0.0571], ["Ba", "4e", 0.3901, 0.205, 0.0634], ["As", "4e", 0.2749, 0.0733, 0.75], ["P", "2a", 0, 0, 0], ["N", "2d", 0.5, 0, 0.5]], "relaxed_in": "r²SCAN+rVV10", "starting_structure": "a calculated one from the Alexandria database", "slab": {"atoms": 60, "thickness_A": 23.0, "surface_cell": {"a": 8.23, "b": 11.07, "gamma": 90.0}}}, "ground_state": {"method": "r²SCAN+rVV10", "program": "dft", "energy_above_hull_meV_per_atom": 54, "magnetic_order": "none"}, "notes_on_the_results": {"notes": ["More than 3.5 Å below the face, neighbouring atoms move 0.5 Å against each other as the slab relaxes, so it may no longer be a piece of this crystal. So its figures are unreliable, and none is given as a value.", "The remaining notes are on the crystal's structure and ground state.", "At its size, the gap in r²SCAN+rVV10 is typically 20 to 40% too narrow, by our tests, and can be under half the real one."], "on_the_method": {"known_error": "None applies, since it gives no value."}}, "run_times": {"this_property": ["The learned potential PET-OMat, first guess at the structure, which DFT may not use (20 atoms): 8 s on 4 vCPUs (Intel Xeon).", "The learned potential PET-OMat, screening and relaxations of candidate slabs, 4 runs (at most 128 atoms): from 58 s (1 face) to 7.3 min (14 faces) on 16 vCPUs (Intel Xeon), summing to 11 min.", "r²SCAN+rVV10 relaxation in a fixed cell, 9 runs (cell with vacuum): from 55 s (40 atoms, 6 k-points, 7 steps) to 12 min (60 atoms, 15 k-points, 12 steps) on 16 vCPUs, summing to 30 min.", "r²SCAN+rVV10 single point, 24 runs: from 14 s (20 atoms, 60 k-points) to 10 min (80 atoms, 28 k-points, cell with vacuum) on 16 vCPUs, summing to 82 min.", "r²SCAN+rVV10 single point with band energies, 4 runs: from 15 s (20 atoms, 24 k-points, bands at 1 k-point) to 11 min (60 atoms, 32 k-points, bands at 17 k-points, cell with vacuum) on 16 vCPUs (Intel Xeon), summing to 15 min.", "HSE06 single point with band energies (20 atoms, 18 k-points, bands at 2 k-points): 34 s on 32 vCPUs (Intel Xeon).", "HSE06 single point (40 atoms, 6 k-points, cell with vacuum): 4.3 min on 16 vCPUs (Intel Xeon).", "Together these used 38 vCPU-hours.", "These runs were for 6 cuts of its faces together."]}}